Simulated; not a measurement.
{"formula": "CsPdTc2O8", "space_group": "C2/m", "property": "relaxed structure and formation energy", "method": {"name": "r²SCAN", "program": "dft", "known_error": "On oxides and halides in our tests, it missed measured formation enthalpies by 0.07 eV per atom and volumes by 1% on average. Its competing phases and elements may have used any of our builds. Put on one zero, their energies agreed within 0.13 meV per atom in nine of ten, but about one magnetic run in fifty ended in another state."}, "notes": ["The hull is built from a list of measured and predicted phases of these elements, in the same method. Most of those were relaxed by a learned potential and then loosely by DFT, which in a few left the potential's cell as it was.", "In our tests the cohesive energies of 22 transition metals missed by 0.4 eV per atom on average, and a compound carries its elements' errors in proportion.", "The density takes Tc's mass number as 98.", "A label such as O1 counts that element's sites, in the structure's order.", "The formation energy is relative to bcc Cs, fcc Pd (ferromagnetic in r²SCAN, unlike the real metal; the moments lower that metal by about 10 meV per Pd atom), hcp Tc and O₂ molecules.", "Our list of phases has no other structure of this formula, so none was compared.", "Technetium has no stable isotope, so this crystal is radioactive.", "r²SCAN can choose the wrong magnetic order, or give one to a crystal that really has none."], "caution": "Some of these results are doubtful; see the notes after them.", "structure": {"cell": {"a": 8.609, "b": 6.208, "c": 8.425, "beta": 100.83}, "sites": [["Cs", "2a", 0, 0, 0], ["Pd", "2c", 0, 0, 0.5], ["Tc", "4i", 0.3986, 0, 0.7012], ["O", "4i", 0.2447, 0, 0.5344], ["O", "4i", 0.3275, 0, 0.8784], ["O", "8j", -0.0118, 0.272, 0.308]], "relaxed_in": "r²SCAN", "before_relaxation": {"source": "a calculated one from the Alexandria database", "space_group": "C2/m", "cell": {"a": 9.062, "b": 6.181, "c": 8.677, "beta": 98.49}, "sites": [["Cs", "2a", 0, 0, 0], ["Pd", "2c", 0, 0, 0.5], ["Tc", "4i", 0.3831, 0, 0.7001], ["O", "4i", 0.234, 0, 0.544], ["O", "4i", 0.3166, 0, 0.879], ["O", "8j", 0.0091, 0.2659, 0.3144]]}}, "values": {"formation_energy_eV_per_atom": -1.463, "energy_above_hull_meV_per_atom": 52, "cohesive_energy_eV_per_atom": 4.8, "band_gap_eV": 0.18, "gap_is_direct": false, "least_direct_gap_eV": 0.21, "density_g_per_cm3": 4.23, "volume_Å3_per_atom": 18.43, "magnetic_order": "ferromagnetic", "kind_of_order_is_decided_in_this_method": false, "net_moment_μB_per_formula_unit": 1.0, "dimensions_of_bonding": 3, "is_polar": false, "nearest_neighbours_Å": {"Tc–O": 1.72, "Pd–O": 2.07, "Cs–O": 3.11}, "neighbours": {"Cs": "10 O (4 at 3.11, 2 at 3.18 and 4 at 3.51 Å)", "Pd": "6 O (2 at 2.07 and 4 at 2.33 Å, the nearest two 180° apart)", "Tc": "4 O (1 at 1.72, 2 at 1.73 and 1 at 1.74 Å) [TcO₄ tetrahedron]", "O1": "1 Tc at 1.74 Å and 1 Pd at 2.07 Å (Tc–O–Pd 135°)", "O2": "1 Tc at 1.72 Å and 3 Cs (1 at 3.18 and 2 at 3.51 Å)", "O3": "1 Tc at 1.73 Å, 1 Pd at 2.33 Å (Tc–O–Pd 132°) and 1 Cs at 3.11 Å"}, "shortest_distances_of_other_pairs_Å": {"Pd–Tc": 3.53, "Cs–Tc": 3.99}, "lowest_mixture_of_other_formulas": [{"formula": "CsTcO4", "space_group": "Pnma", "share_of_atoms": 0.5, "formation_energy_eV_per_atom": -1.86, "structure_is_from": "the Materials Project"}, {"formula": "Tc17O47", "space_group": "P2/m", "share_of_atoms": 0.213, "formation_energy_eV_per_atom": -1.507, "structure_is_by_analogy": true}, {"formula": "PdO", "space_group": "P4_2/mmc", "share_of_atoms": 0.167, "formation_energy_eV_per_atom": -0.586, "structure_is_from": "the Materials Project"}, {"formula": "Tc2O7", "space_group": "Pbca", "share_of_atoms": 0.12, "formation_energy_eV_per_atom": -1.381, "structure_is_from": "the Materials Project"}], "energy_above_that_mixture_meV_per_atom": 52}, "notes_on_the_results": {"notes": ["DFT reaches this structure both by itself and after a learned potential has taken the relaxation's first steps. No distortion of lower symmetry was looked for, except any that an order of spins or orbitals brings, so the crystal may be unstable against one.", "Through its 6 O, Pd shares corners with 6 Tc. Through its 4 O, Tc shares corners with 3 Pd. That count leaves out Cs.", "The magnetic order is undecided, since the lowest states are too close to rank with confidence.", "The gap depends on the order: in r²SCAN and on the same k-points, another state, with opposed spins and no net moment, has a gap that is 0.17 eV wider.", "The band gap is indirect, from a point near k = (0.06, 0.51, 0.12) to a point near k = (0, 0.4, 0). At their nearest, the two edges' k-points lie 0.16 Å⁻¹ apart. Both edges of the gap belong to the minority spin. The least direct gap within one spin lies at a point near k = (0, 0.46, 0). Here k is in the reciprocal axes of the conventional cell.", "Without a U, the gap in r²SCAN of a compound with moments on an open d shell can be several times too narrow."]}, "run_times": {"relaxation_and_ground_state": ["The learned potential PET-MAD, first guess at the structure, which DFT may not use (12 atoms): 10 s on 4 vCPUs (AMD EPYC).", "r²SCAN single point, 7 runs (12 atoms): from 12 s (48 k-points, light settings) to 26 s (48 k-points, spin-polarised) on 4 vCPUs (Intel Xeon), summing to 2.5 min.", "r²SCAN single point, 10 runs (spin-polarised): from 10 s (24 atoms, 32 k-points, light settings) to 32 s (24 atoms, 90 k-points) on 16 vCPUs (Intel Xeon), summing to 3.2 min.", "r²SCAN relaxation, 2 runs (12 atoms, spin-polarised, 7 steps): 24 s (96 k-points) and 32 s (48 k-points) on 16 vCPUs (Intel Xeon).", "r²SCAN single point with band energies, 3 runs (12 atoms, 180 k-points, spin-polarised): from 12 s (bands at 15 k-points) to 46 s (bands at 24 k-points) on 16 vCPUs (Intel Xeon), summing to 78 s.", "Together these used 98 vCPU-minutes."]}}